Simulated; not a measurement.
{"formula": "Au", "space_group": "Fm-3m", "property": "relaxed structure and ground state", "method": {"name": "vdW-DF2", "program": "VASP 6.6.1", "in_general": "The crystal is relaxed with density functional theory in VASP, a plane-wave PAW code, using vdW-DF2, a nonlocal van der Waals functional, with spin. DFT starts from a learned potential's guess (PET-MAD or PET-OMat) where that lies near the starting structure, and from the starting structure too where the guess goes far. A few collinear magnetic orders are tried wherever a moment survives, and the relaxation keeps the starting symmetry unless such an order lowers it. All this is at 0 K, for perfectly ordered crystals, without zero-point energy, spin–orbit coupling or a Hubbard U. VASP gives the energies, forces and stresses, and our own optimiser moves the atoms and the cell, with the stress corrected for the finite cutoff."}, "values": {"volume_Å3_per_atom": 20.5, "density_g_per_cm3": 15.95, "formation_energy_eV_per_atom": 0.0, "band_gap_eV": 0.0, "magnetic_order": "none"}, "structure": {"cell": {"a": 4.345}, "sites": [["Au", "4a", 0, 0, 0]], "relaxed_in": "vdW-DF2", "starting_structure": "a measured one from the Crystallography Open Database", "before_relaxation": {"space_group": "Fm-3m", "cell": {"a": 4.072}, "sites": [["Au", "4a", 0, 0, 0]]}}, "measured": ["Measured at 293 K: a = 4.072 Å (Suh et al., Journal of Materials Science, 1988; COD 9013035). The relaxed volume is 21.5% larger."], "notes_on_the_results": {"notes": ["Relaxed Au: space group Fm-3m, 1 atom in the primitive cell, 20.50 Å³ per atom, 15.95 g/cm³", "Neighbours: Au has 12 Au at 3.07 Å [cuboctahedron].", "Formation energy: 0.000 eV per atom, from fcc Au (space group Fm-3m).", "Magnetism: no moments. No lower state came from starting with parallel spins.", "Band gap (vdW-DF2): none, so it is a metal. The density of states at the Fermi level, averaged over about 0.1 eV, is 0.31 per eV per atom."]}, "run_times": {"this_calculation": ["VASP, vdW-DF2 single point, 3 runs (1 atom, light settings): from 10 s (12×12×12 k-mesh) to 20 s (6×6×6 k-mesh, spin-polarised) on 16 vCPUs, summing to 49 s.", "The learned potential PET-OMat, finite-difference Hessian to precondition DFT's relaxation, 2 runs (1 atom): 7 to 10 s each on 4 vCPUs.", "VASP, vdW-DF2 relaxation, 2 runs (1 atom): 36 s (13×13×13 k-mesh, 4 steps) and 43 s (17×17×17 k-mesh, 3 steps) on 16 vCPUs (Intel Xeon).", "VASP, vdW-DF2 single point with band energies (1 atom, 13×13×13 k-mesh, bands at 177 k-points): 17 s on 16 vCPUs (Intel Xeon).", "Together these used 40 vCPU-minutes."]}}